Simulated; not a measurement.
{"step": "Al(N(CH3)2)3F* → Al(N(CH3)2)2F* + N(CH3)2*", "face": "RhAl(110)", "about": "Part of a network of reactions for the thermal atomic layer deposition of RhAl on itself. The slab was cut from the crystal at rev-vdW-DF2's lattice (a = 2.990 Å), and is 6.4 Å thick, with its lowest 50% of atoms held and Al and Rh outermost. In rev-vdW-DF2 it had the lowest surface energy of 8 endings of 5 low-index faces that aren't polar, each in its smallest cell, at chemical potentials midway between those of the film's equilibria with its two neighbouring solids. In rev-vdW-DF2's tests of this slab with Cl, CO and an adatom, a finer k-mesh than the energies' moved an energy of adsorption by up to 0.04 eV (2.3%), a wider cell (where the site was the same) by 0.009 eV (0.5%), and more held layers by 0.06 eV (3.7%), where the percentages are of those energies' mean size.", "method": "Plane-wave PAW DFT in our DFT code. rev-vdW-DF2 made the structures and vibrations, from starts that learned potentials proposed, and r²SCAN+rVV10, optB88-vdW and RPBE are single points on those structures. optB88-vdW is close kin to rev-vdW-DF2, so their agreement shows little, and RPBE has no dispersion, so it binds large fragments too weakly. A star marks what is adsorbed. Each fragment is alone in its cell on a clean face, where a film that grows is crowded and rough. Energies are electronic, with no zero-point energy unless they say so. The slab is Al56Rh56, with its lowest 56 atoms held, in a cell of 1.77 nm² by 25 Å, with a dipole correction. Its k-mesh is 2×2 shifted for structures and 2×2 shifted for energies, which are extrapolated from a Gaussian smearing of 0.2 eV. Each energy had a search for lower electronic states. rev-vdW-DF2's also tested for a magnet, and the other methods have spin only where it found one. Wavenumbers are with the slab held still, so by the reduced mass the stretch of a bond to one of its atoms is too low, by up to about half where that atom is much the lighter. Reactants and products are each at their lowest found, and apart, from runs that aren't among those timed here. Atoms count as bonded within 1.22 times the sum of their covalent radii plus 0.1 Å, and hollows of different stacking aren't told apart.", "search": "The learned potential PET-MAD began 18 scans and 40 guesses with the bonds half made, and refined the lowest, which it also tried at 24 other places. Another learned potential climbed from 32 copies of the lowest tops. DFT tried 4 of the lowest paths, and a lower one may exist. Moves between sites and conformers are taken to be faster than the step. One calculator jumped between all these structures, which is the likely cause of any warning on its trajectory's energy.", "known_errors": ["Against 15 barriers of small molecules on Ru, Rh, Ir and NiAl, derived from measurements (three are those of functionals that match molecular beams, one of them RPBE), the mean absolute error was 0.41 eV (46% of the mean size) in rev-vdW-DF2, 0.50 (55%) in r²SCAN+rVV10, 0.35 (39%) in optB88-vdW and 0.16 (18%) in RPBE. On average rev-vdW-DF2 put the 7 from the gas 0.56 eV (77%) too low, the 5 splittings on the surface 0.29 eV (31%) too low and the 3 recombinations 0.28 eV (22%) too high. In rev-vdW-DF2, 29 differences between them of over 0.2 eV (0.87 on average) were 58% off, and 86% had the right sign. So rev-vdW-DF2 missed our pass mark (0.2 eV and 25%, with differences under 50% off and 85% right in sign). RPBE met it. Trends between faces are barely tested. No measured case had a halogen, a precursor or a large ligand, or was on Mo or a silicide.", "In all 26 whole reactions that were checked against tabulated enthalpies (of metal halides, carbonyls and RuO₄), all four methods put the way from the gaseous precursor to the film too far uphill, by a mean 1.6 to 1.9 eV a molecule (47% to 57% of the mean size). Their spread doesn't show this error, and how it's shared among the steps is unknown.", "A random 162 steps were searched again on PET-MAD alone, about three times as hard and from another seed. In rev-vdW-DF2 its top was over 0.1 eV lower (about 14% of a typical barrier) in 24, and that much higher in 11. Only 10 of the lower ones were converged saddles that lead to the products, and those were at most 0.5 eV lower.", "As a test of the program alone, VASP made r²SCAN+rVV10 single points on the same structures for 1099 steps of smaller fragments without spin. Its barriers differed from our DFT code's by a mean 0.004 eV (0.6% of their mean size), and by at most 0.03."], "outcome": "The top is a saddle that was converged on DFT's forces, with a negative curvature along its mode. DFT relaxations from its two sides gave the structures before and after it. Those could stop at 0.05 eV/Å, so either may be a shelf and no true minimum. It's the highest point of a path of several stages, not all of which DFT followed. The reactants are still whole on both sides of this saddle, so it only changes how they're bound. A further search went on from there towards the products, and its top lies 0.01 eV lower in rev-vdW-DF2.", "top_above_the_reactants_eV": {"rev-vdW-DF2": 0.46, "r²SCAN+rVV10": 0.53, "optB88-vdW": 0.44, "RPBE": 0.42, "range": "0.11 eV, 24% of their mean size (0.09 eV without RPBE)"}, "reaction_energy_eV": {"rev-vdW-DF2": -0.47, "r²SCAN+rVV10": -0.37, "optB88-vdW": -0.46, "RPBE": -0.83, "range": "0.46 eV, 86% of their mean size (0.10 eV without RPBE)", "signs": "agree"}, "rates": {"about": "By transition-state theory, at kT/h over the highest in free energy of the top and the two sides, with no tunnelling, diffusion or count of equivalent paths. Where two fragments meet, a constant is per site, and is to be multiplied by both coverages. The adsorbate's atoms vibrate harmonically on a rigid slab, with imaginary modes and those under 50 cm⁻¹ raised to that, which understates the entropy of what is loosely bound.", "°C": [200, 300, 400], "forward": {"rev-vdW-DF2_zero_point_change_to_the_top_eV": -0.04, "rev-vdW-DF2_prefactor_over_the_top_at_300_°C_per_s": "2.7e+12", "log10_rate_constant_per_s": {"rev-vdW-DF2": [7.9, 8.7, 9.3], "r²SCAN+rVV10": [7.1, 8.0, 8.7], "optB88-vdW": [8.1, 8.9, 9.4], "RPBE": [8.3, 9.0, 9.5], "range": [1.2, 1.0, 0.8], "range_without_RPBE": [1.0, 0.9, 0.7]}}, "backward": {"rev-vdW-DF2_zero_point_change_to_the_top_eV": 0.02, "rev-vdW-DF2_prefactor_over_the_top_at_300_°C_per_s": "1.1e+12", "log10_rate_constant_per_s": {"rev-vdW-DF2": [1.9, 3.7, 4.9], "r²SCAN+rVV10": [2.1, 3.8, 5.1], "optB88-vdW": [2.3, 4.0, 5.2], "RPBE": [-1.6, 0.8, 2.5], "range": [3.9, 3.2, 2.7], "range_without_RPBE": [0.4, 0.3, 0.3]}}}, "in_rev-vdW-DF2": {"apart": {"Al(N(CH3)2)3F*": "Al to 2 Al and 1 Rh; N to 1 Rh; N to 1 Al (×2)", "Al(N(CH3)2)2F*": "Al to 2 Al and 1 Rh; N to 1 Al (×2)", "N(CH3)2*": "N to 1 Al and 1 Rh"}, "along_the_path": {"before": {"eV_against_the_top_on_the_structures_mesh": -0.46, "parting_Al1–N6_Å": 1.9, "bonded": "Al to 2 Al and 1 Rh; N to 1 Rh; N to 1 Al (×2)"}, "top": {"eV_against_the_top_on_the_structures_mesh": 0.0, "parting_Al1–N6_Å": 2.0, "bonded": "Al to 1 Al and 1 Rh; N to 1 Al (×3)"}, "after": {"eV_against_the_top_on_the_structures_mesh": -0.07, "parting_Al1–N6_Å": 2.11, "bonded": "Al to 2 Al and 1 Rh; N to 1 Al (×3)"}}, "at_the_top": {"bonds_to_the_slab_Å": {"Al1–Rh(s)": [2.93], "Al1–Al(s)": [3.07], "N6–Al(s)": [2.35], "N15–Al(s)": [2.05], "N24–Al(s)": [2.04]}, "own_bonds_Å": {"Al1–N6": 2.0, "C2–N6": 1.5, "N6–C7": 1.49, "Al1–N15": 1.99, "C11–N15": 1.49, "N15–C16": 1.48, "Al1–N24": 1.95, "C20–N24": 1.49, "N24–C25": 1.48, "Al1–F29": 1.7}, "bader_charge_e": -0.94, "bader_charges_e": {"Al1": 2.42, "C2": 0.26, "N6": -1.36, "C7": 0.27, "C11": 0.28, "N15": -1.46, "C16": 0.27, "C20": 0.28, "N24": -1.48, "C25": 0.27, "F29": -0.87}, "work_function_eV": {"clean": 5.02, "with_it": 4.45}, "d_band_centre_of_the_bonded_atoms_when_clean_eV": -1.62, "largest_move_of_a_slab_atom_Å": 0.36, "wavenumbers_cm-1": "15i 51 75 93 123 136 151 153 172 184 192 199 201 213 215 229 229 240 246 270 291 336 347 360 405 423 431 456 486 508 542 569 704 843 861 874 983 996 1010 1057 1060 1071 1076 1079 1087 1116 1133 1138 1176 1177 1189 1356 1370 1374 1389 1395 1398 1402 1405 1418 1425 1427 1433 1436 1446 1452 1452 1458 1463 2728 2868 2890 2894 2903 2914 2917 2933 2946 2957 2958 2961 2962 2976 2980 2988 3045 3069", "structure_Å": "Al1 0.00 0.00 2.65; C2 -0.01 -2.86 3.07; H3 0.54 -3.81 3.04; H4 -0.12 -2.54 4.12; H5 -1.00 -3.05 2.64; N6 0.74 -1.82 2.28; C7 2.12 -1.87 2.85; H8 2.77 -1.13 2.37; H9 2.09 -1.67 3.93; H10 2.57 -2.86 2.68; C11 0.44 2.83 3.25; H12 1.11 3.70 3.16; H13 0.43 2.50 4.30; H14 -0.56 3.16 2.96; N15 0.92 1.74 2.36; C16 2.36 1.56 2.69; H17 2.88 2.53 2.68; H18 2.49 1.12 3.69; H19 2.86 0.90 1.95; C20 -2.50 1.43 2.93; H21 -3.60 1.39 2.81; H22 -2.16 2.34 2.42; H23 -2.25 1.47 4.00; N24 -1.90 0.23 2.28; C25 -2.65 -0.94 2.78; H26 -3.74 -0.77 2.67; H27 -2.41 -1.84 2.20; H28 -2.44 -1.13 3.85; F29 0.07 -0.05 4.35; Al(s) -1.86 0.42 0.25; Rh(s) 0.60 -0.44 -0.19; Al(s) 0.68 -2.97 0.23; Al(s) 0.64 2.13 0.36"}}, "notes": ["Whatever has over nine atoms other than H is in a wider cell than the rest. Each energy is taken against its own cell's clean slab."], "run_times": ["a search for a fragment's poses with the learned potential PET-MAD (141 atoms): 1,414 s on 16 vCPUs (Intel Xeon).", "a search for a step's saddles with the learned potential PET-MAD, 2 runs (141 atoms): 794 to 3,440 s each on 16 vCPUs (AMD EPYC, Intel Xeon).", "rev-vdW-DF2 search for a saddle and its ends in our DFT code, with the learned potential PET-MAD choosing the steps, 3 runs (141 atoms): 658 to 1,895 s each on 16 vCPUs (AMD EPYC, Intel Xeon).", "rev-vdW-DF2 relaxation of a slab in our DFT code (112 atoms): 67 s on 16 vCPUs (AMD EPYC).", "rev-vdW-DF2 single point on a slab in our DFT code, with a search for lower electronic states, 3 runs (112 to 141 atoms): 44 to 496 s each on 16 vCPUs (AMD EPYC).", "r²SCAN+rVV10 single point on a slab in our DFT code, with a search for lower electronic states, 2 runs (112 to 141 atoms): 207 to 252 s each on 16 vCPUs (AMD EPYC).", "optB88-vdW single point on a slab in our DFT code, with a search for lower electronic states, 2 runs (112 to 141 atoms): 58 to 62 s each on 16 vCPUs (AMD EPYC).", "RPBE single point on a slab in our DFT code, with a search for lower electronic states, 2 runs (112 to 141 atoms): 45 to 51 s each on 16 vCPUs (AMD EPYC, Intel Xeon).", "searches for saddles and their ends with a learned potential, and not DFT (141 atoms): 14 s on one shared H100.", "rev-vdW-DF2 force constants of an adsorbate by finite differences in our DFT code, 5 runs (141 atoms): 836 to 4,342 s each on 16 vCPUs (AMD EPYC, Intel Xeon)."]}